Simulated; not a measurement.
{"formula": "Y6AsP3S2", "space_group": "C2/m", "property": "electric field gradients and quadrupole couplings", "method": {"name": "r²SCAN", "program": "dft", "known_error": "In our tests on 74 crystals, 83 quadrupole couplings of various elements lay typically 10% from the measured ones, and within 25% four times in five, though small ones can be far off."}, "notes": ["The gradients are for atoms at rest. Vzz is the tensor's principal value of largest size. A coupling is the size of eQVzz/h, for the isotope's tabulated quadrupole moment Q (Stone, IAEA, INDC(NDS)-0833, 2021). A site's number counts its element's sites in the structure's order."], "caution": "Some of these results are doubtful; see the notes after them.", "structure": {"cell": {"a": 17.447, "b": 3.999, "c": 8.008, "beta": 103.37}, "sites": [["Y", "4i", 0.1645, 0, 0.5883], ["Y", "4i", 0.1683, 0, 0.0783], ["Y", "4i", 0.4986, 0, 0.2537], ["As", "2a", 0, 0, 0], ["P", "2c", 0, 0, 0.5], ["P", "4i", 0.3326, 0, 0.168], ["S", "4i", 0.3318, 0, 0.6637]], "relaxed_in": "r²SCAN", "starting_structure": "a calculated one from the Alexandria database"}, "values": {"sites": {"Y1": {"Vzz_1e21_V_per_m2": 0.51, "asymmetry": 0.07}, "Y2": {"Vzz_1e21_V_per_m2": -4.07, "asymmetry": 0.09}, "Y3": {"Vzz_1e21_V_per_m2": 4.23, "asymmetry": 0.0}, "As": {"Vzz_1e21_V_per_m2": 1.52, "asymmetry": 0.09, "Vzz_axis": "at 27° to its shortest bond (to Y)", "isotope": "75As", "quadrupole_coupling_size_MHz": 11.5, "highest_NQR_line_MHz": 5.73}, "P1": {"Vzz_1e21_V_per_m2": -0.45, "asymmetry": 0.64}, "P2": {"Vzz_1e21_V_per_m2": 0.28, "asymmetry": 0.84}, "S": {"Vzz_1e21_V_per_m2": 0.49, "asymmetry": 0.4, "isotope": "33S", "quadrupole_coupling_size_MHz": 0.829, "highest_NQR_line_MHz": 0.425}}}, "ground_state": {"method": "r²SCAN", "program": "dft", "energy_above_hull_meV_per_atom": 6, "magnetic_order": "none"}, "notes_on_the_results": {"notes": ["At As, a coarser mesh of k-points changes the gradient by 6%.", "By Löwdin's projections, As's p orbital along the axis of Vzz holds 1.36 electrons, and the two across it 1.36 each on average. These counts move charge from anions to cations, so they compare only between sites with like neighbours, and to about 0.03 electron. In our tests an imbalance of under 0.2 electron followed the gradient poorly.", "At Y1, Y2, Y3, P1, P2 and S, a coarser mesh of k-points may change the gradient by up to a quarter, or by 0.04 × 10²¹ V/m² where it is small.", "Where the asymmetry is near 1, Vzz's sign and axis say little."]}, "run_times": {"this_property": ["r²SCAN single point with electric field gradients, 2 runs (12 atoms): 14 s (405 k-points) and 21 s (756 k-points) on 16 vCPUs (AMD EPYC).", "r²SCAN single point (12 atoms, 405 k-points): 18 s on 16 vCPUs (AMD EPYC).", "Together these used 14 vCPU-minutes."]}}